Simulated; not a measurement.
{"formula": "Ba4PtO6", "space_group": "R-3c", "property": "Seebeck coefficient against doping and temperature", "of": {"carriers": "electrons"}, "method": {"name": "Boltzmann equation at a constant relaxation time, on r²SCAN's bands with spin–orbit coupling", "program": "The DFT code and BoltzTraP2 26.3.1", "known_error": "In our only tests with gaps over 1 eV in r²SCAN, on three oxides and TiCoSb, whose gaps reach 2.2 eV, it fell short of all 14 measured coefficients, typically by a third."}, "notes": ["BoltzTraP2 interpolated the bands from 113 k-points that symmetry leaves distinct, and misses further points near the edges by about 2 meV.", "Each mass is that of one parabolic band with as many electrons and the same conductivity or Seebeck coefficient.", "The values without an axis are for grains of all orientations side by side.", "While one sign of carrier conducts, the coefficient depends on how the relaxation time changes with energy, and not on its length. The second set of values has scattering in proportion to the density of states, which in doped crystals missed measurements by more, nearly always falling short, and sometimes had the wrong sign.", "The highest power factor is sought among the dopings of 10¹⁷ to 10²¹ per cm³ that give the coefficient the carriers' own sign, and leave the Fermi level within 0.5 eV of the gap.", "Doping only moves the Fermi level in the static crystal's bands, which is crude at 10²¹ per cm³. Phonon drag and polarons are left out, and whether the crystal can be so doped or so heated isn't calculated.", "The remaining notes are on the crystal's structure and ground state.", "In our tests on compounds of Rh, Ir, Pd, Pt or Au with oxygen or a halogen, the gap in r²SCAN was typically 30 to 50% narrower than HSE06's, which may itself be too wide."], "values": {"net_doping_per_cm3": [1e+18, 1e+19, 1e+20, 1e+21], "seebeck_coefficient_microvolt_per_K": {"300 K": [-726, -528, -329, -127], "600 K": [-767, -568, -369, -167], "900 K": [-789, -591, -392, -190]}, "seebeck_coefficient_with_scattering_by_density_of_states_microvolt_per_K": {"300 K": [-717, -519, -322, -129], "600 K": [-768, -569, -371, -170], "900 K": [-793, -594, -396, -195]}, "seebeck_coefficient_by_axis_microvolt_per_K": {"a": {"300 K": [-722, -524, -325, -125], "600 K": [-771, -572, -374, -174], "900 K": [-799, -600, -402, -202]}, "c": {"300 K": [-729, -531, -332, -129], "600 K": [-764, -566, -367, -163], "900 K": [-783, -584, -385, -182]}}, "conductivity_over_relaxation_time_1e18_per_ohm_m_s": {"300 K": [0.013, 0.13, 1.3, 12], "600 K": [0.0098, 0.098, 0.98, 8.9], "900 K": [0.0078, 0.078, 0.77, 7.1]}, "conductivity_over_relaxation_time_by_axis_1e18_per_ohm_m_s": {"a": {"300 K": [0.0075, 0.075, 0.74, 6.6], "600 K": [0.0057, 0.057, 0.57, 5.2], "900 K": [0.0047, 0.047, 0.47, 4.3]}, "c": {"300 K": [0.023, 0.23, 2.3, 21], "600 K": [0.018, 0.18, 1.8, 16], "900 K": [0.014, 0.14, 1.4, 13]}}, "fermi_level_above_the_conduction_band_bottom_eV": {"300 K": [-0.17, -0.11, -0.05, 0.03], "600 K": [-0.38, -0.26, -0.14, 0.0], "900 K": [-0.6, -0.42, -0.24, -0.05]}, "conductivity_mass_in_electron_masses": {"300 K": [2.2, 2.2, 2.2, 2.4], "600 K": [2.9, 2.9, 2.9, 3.2], "900 K": [3.6, 3.6, 3.7, 4.0]}, "seebeck_mass_in_electron_masses": {"300 K": [6.1, 6.1, 6.0, 4.9], "600 K": [4.2, 4.1, 4.1, 3.6], "900 K": [3.3, 3.3, 3.3, 2.9]}, "highest_power_factor_over_relaxation_time_1e10_W_per_m_K2_s": {"300 K": 22, "600 K": 26, "900 K": 26}, "doping_at_that_power_factor_per_cm3": {"300 K": 5e+20, "600 K": 8e+20, "900 K": 9e+20}, "seebeck_coefficient_at_that_power_factor_microvolt_per_K": {"300 K": -189, "600 K": -191, "900 K": -197}, "gap_of_these_bands_eV": 2.22}, "structure": {"cell": {"a": 10.244, "c": 12.706}, "sites": [["Ba", "6a", 0, 0, 0.25], ["Ba", "18e", 0.3689, 0, 0.25], ["Pt", "6b", 0, 0, 0], ["O", "36f", 0.0217, 0.1769, 0.4057]], "relaxed_in": "r²SCAN", "starting_structure": "a measured one from the Crystallography Open Database"}, "ground_state": {"method": "r²SCAN", "program": "dft", "energy_above_hull_meV_per_atom": 0, "magnetic_order": "none"}, "notes_on_the_results": {"notes": ["The bands have a gap of 2.22 eV, against a gap of 2.21 eV without spin–orbit coupling.", "Within 0.3 eV of their bottom, the conduction bands have minima at a point near k = (0.31, 0.31, 0) (one valley), at Γ (one valley, 0.11 eV higher) and at a point near k = (0, 0.23, 0.15) (one valley, 0.20 eV higher). Here k is in the reciprocal axes of the conventional cell. Valleys with a barrier of under 15 meV between them count as one."]}, "run_times": {"this_property": ["r²SCAN+SOC single point with band energies, 2 runs (22 atoms, 32 k-points): 3 s (bands at 16 k-points) and 4 s (bands at 22 k-points) on one H100 GPU.", "r²SCAN+SOC single point with band energies (22 atoms, 32 k-points, bands at 107 k-points): 75 s on 16 vCPUs (AMD EPYC).", "BoltzTraP2, band interpolation and Boltzmann transport (22 atoms, 13 bands, 113 irreducible k-points): 5 s on 4 vCPUs (Intel Xeon).", "BoltzTraP2, band interpolation and search for valleys (22 atoms, 13 bands, 113 irreducible k-points): 3 s on 4 vCPUs (AMD EPYC).", "Together these used 21 vCPU-minutes and 7 s of an H100."]}}